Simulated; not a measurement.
{"formula": "Rb3NdTb2S6", "space_group": "C2/m", "property": "refractive index and optical absorption", "method": {"name": "r²SCAN+rVV10 by independent particles, moved to HSE06's gap, without excitons, local fields, phonons or spin–orbit coupling", "program": "our DFT code", "known_error": "We have no test with 4f electrons held in the core, and in our tests on 54 other crystals with direct gaps over 1.2 eV, it missed the refractive index measured below the gap by 3% on average."}, "notes": ["The 4f electrons of Nd and Tb are held in the core, so every transition from or to them is missing, and the real crystal can absorb light below these onsets.", "The onsets share the error of HSE06's gap. In our tests on six semiconductors with 4f electrons in the core, HSE06's gap was narrower than the measured one, mostly an edge of absorption, by 0.35 eV on average and by up to 0.6.", "Coordinates of k are in the reciprocal axes of the conventional cell.", "The remaining notes are on the crystal's structure and ground state.", "Nd and Tb are calculated as trivalent, with their 4f electrons held in the core, so those moments and levels are left out. Their PAW files are pslibrary's, regenerated with an added f projector that was set by agreement with VASP.", "The gap in r²SCAN+rVV10 is usually too narrow, but the 4f levels that are left out, above all Pr's and Tb's, can really lie inside a wide gap, and make the real one narrower still."], "structure": {"cell": {"a": 7.108, "b": 12.312, "c": 7.98, "beta": 107.28}, "sites": [["Rb", "2a", 0, 0, 0], ["Rb", "4g", 0, 0.3347, 0], ["Nd", "2d", 0, 0.5, 0.5], ["Tb", "4h", 0, 0.1668, 0.5], ["S", "4i", 0.2244, 0, 0.6961], ["S", "8j", 0.236, 0.3295, 0.6965]], "relaxed_in": "r²SCAN+rVV10", "starting_structure": "a calculated one from the Alexandria database"}, "values": {"refractive_index_at_long_wavelengths": 2.16, "electronic_permittivity": 4.65, "refractive_index_at_589_nm": 2.26, "refractive_index_at_589_nm_by_polarisation": {"perpendicular to the ab plane": 2.18, "along a": 2.3, "along b": 2.3}, "birefringence_at_long_wavelengths": 0.096, "birefringence_at_589_nm": 0.122, "abbe_number": 15, "onset_of_direct_absorption_at_1_per_μm_eV": 3.71, "onset_above_band_gap_eV": 0.56, "onset_of_direct_absorption_at_10_per_μm_eV": 3.8, "direct_absorption_at_589_nm_per_μm": 0, "efficiency_of_an_ideal_solar_cell_0.5_μm_thick_by_direct_absorption_percent": 0.5}, "ground_state": {"method": "r²SCAN+rVV10", "program": "our DFT code", "energy_above_hull_meV_per_atom": 3, "magnetic_order_without_4f_moments": "none"}, "notes_on_the_results": {"notes": ["Every transition is moved up by 0.62 eV, which makes the least direct gap 3.51 eV, as in HSE06. The band gap in HSE06 is 3.15 eV, and without phonons nothing is absorbed between the two.", "The transition across r²SCAN+rVV10's least direct gap, at a point near k = (0.5, 0.35, −0.47), is forbidden or nearly so: its Kane energy 2|p|²/m is under 0.01 eV. The first transition at that point whose mean Kane energy is 1 eV or more lies 0.27 eV higher.", "The polarisations' onsets lie close together: their spread, from where one reaches 1 per μm to where all do, is 0.02 eV.", "Up to 11 eV, the mean ε₂, smoothed by 0.1 eV, has peaks of 6.5 at 4.5 eV and 7.6 at 7.0 eV.", "Sunlight (AM1.5G) offers 1.2 mA/cm² above the band gap of 3.15 eV, of which a film 500 nm thick on a mirror, with no reflection at its front, absorbs 0.2 by direct transitions. With only the radiative loss of a perfect absorber with that gap, a film's efficiency would be 0.5%. With so indirect a gap a real film also absorbs with a phonon's help, as silicon does, and could be far more efficient."]}, "run_times": {"this_property": ["Our DFT code, HSE06 single point with band energies (12 atoms, 30 k-points, bands at 5 k-points): 2.2 min on 16 vCPUs (Intel Xeon).", "Our DFT code, r²SCAN+rVV10 single point with independent-particle optics (12 atoms, 60 k-points, 30-point k-mesh for the optics, 123 bands, k·p interpolation between the k-points): 87 s on 4 vCPUs (Intel Xeon).", "Our DFT code, r²SCAN+rVV10 single point with independent-particle optics (12 atoms, 60 k-points, 1 k-point for the optics, 41 empty bands): 46 s on 4 vCPUs (Intel Xeon).", "Together these used 45 vCPU-minutes."]}}